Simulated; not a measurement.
{"formula": "AgBi4F13", "space_group": "I-4", "property": "point defect", "of": {"defect": "Ag vacancy"}, "method": {"name": "r²SCAN supercell at one k-point, searched from several starting structures in PBEsol, corrected for its size, and set against HSE06's band edges", "program": "VASP 6.6.1, with our DFT code for the band edges and the permittivity, and pydefect 0.10.1 for the correction"}, "notes": ["Charges from +1 to −1 were calculated, in a supercell of 72 atoms whose images lie 10.9 Å apart. There, at one mean-value k-point, away from Γ, VASP relaxed six defect structures with PBEsol, and then, with r²SCAN, the best at each charge that the defect held. A relaxation stops, often at its first step in the second functional, once it is predicted to gain under 4 meV more in the first or 8 meV in the second, and that gain is counted. One that runs out of steps may have up to 50 meV left. The size correction (after Kumagai and Oba) uses a static permittivity of 20 to 36 by axis.", "The band edges are HSE06's, by our DFT code, 5.7 eV apart. Aligned by the mean electrostatic potential, HSE06's valence-band top lies 1.07 eV below r²SCAN's, and its conduction-band bottom 0.41 eV above r²SCAN's, whose gap is 4.19 eV with the supercell's settings. These values leave out spin–orbit coupling, which narrows the ground state's gap by 0.84 eV. Unless it is said below, a deep level stays put while those edges move, so its depth changes by that edge's shift.", "The remaining notes are on the crystal's structure and ground state.", "r²SCAN puts Cu's and Ag's filled d levels too high, so such a compound's gap is typically 1 to 2 eV too narrow, and can close.", "With spin–orbit coupling a gap in r²SCAN is usually too narrow, so it needn't be nearer the real one than the gap without."], "caution": "Some of these results are doubtful; see the notes after them.", "structure": {"cell": {"a": 9.093, "c": 6.043}, "sites": [["Ag", "2a", 0, 0, 0], ["Bi", "8g", 0.0618, 0.2976, 0.5095], ["F", "2c", 0, 0.5, 0.25], ["F", "8g", 0.0665, 0.3588, 0.8935], ["F", "8g", 0.0834, 0.8588, 0.6871], ["F", "8g", 0.1204, 0.7704, 0.2765]], "relaxed_in": "r²SCAN", "starting_structure": "a guess, made by putting other elements into another crystal's structure, and relaxing or resizing it with learned potentials"}, "values": {"stable_charges": null, "transition_levels": null, "formation_energy_with_fermi_level_at_valence_band_top_eV": null, "formation_energy_with_fermi_level_in_mid_gap_eV": null}, "ground_state": {"method": "r²SCAN", "program": "our DFT code", "energy_above_hull_meV_per_atom": 0, "magnetic_order": "none"}, "notes_on_the_results": {"notes": ["The defect's levels aren't settled, since at a charge of +1 a run didn't finish or didn't settle.", "The study goes on without counting those runs of the defect, so none of the numbers below is settled. That leaves no calculated state at a charge of +1, though one there may be stable. It may lie far lower, so any formation energy below may be far too high, and any charge beyond those that were calculated is a guess. As the Fermi level rises through the gap, the defect's charge goes from 0 to −1. (0/−1) lies 1.55 eV above the valence-band top and 4.11 eV below the conduction-band bottom: its hole traps itself on a single Ag (one with 4 F neighbours). That comes from the closed shell's own orbital, counted from the band edge, which avoids the self-interaction that spreads such a carrier. This level moves with that edge, so HSE06's shift is no part of its depth.", "At a charge of −1, its 8 nearest F (at first 2.41 to 2.89 Å away) move about 0.1 Å outwards. At a charge of 0 the defect has the trapped hole. 82% of its orbital is on one Ag. The Ag's 4 bonds to F, of 2.40 Å, change by between −0.25 and +0.01 Å. The Ag moves 0.29 Å relative to those neighbours.", "Formation energy, not settled: −1.15 eV with the Fermi level in mid-gap (0.13 eV at the valence-band top and −3.98 eV at the conduction-band bottom), under the conditions of growth that favour the defect most, with a chemical potential, counted from the element at 0 K, of −1.05 eV for Ag, in equilibrium with solid BiF₃ from the Materials Project and solid AgF₂ from the Materials Project. Under the conditions that favour it least, it costs 1.03 eV more. Where the energy is below zero, the defect would form until it had moved the Fermi level.", "At a charge of 0 the defect can capture an electron from the conduction-band bottom, which frees 4.11 eV. Its luminescence isn't settled, since its levels aren't, so these numbers are only for information. The atoms then move, by 5.3 amu^½ Å in mass-weighted distance, and give 1.50 eV to phonons, so the emission peaks at 2.61 eV. Of that relaxation, 0.50 eV is the correction for the cell's size, mostly for the ions' polarisation beyond it. The motion and its forces are only those within the cell. By the forces that set off that motion, the phonons' mean energy is 39 meV, and so the Huang–Rhys factor is 38. That makes the band 0.57 eV wide at half its height in the cold, and 0.71 eV at 300 K. The two states' parabolas cross 1.1 eV up, which is the classical barrier to capture without light. Any error in HSE06's gap passes into these energies.", "At a charge of +1 at least one starting structure didn't settle, or rearranged the whole cell, and is left out."], "on_the_method": {"known_error": "This sort of defect wasn't checked systematically, but donors' levels deeper than 0.1 eV were 0.4 eV from measured ones on average, and anion vacancies' 0.6 eV; formation energies were 0.5 eV off for Schottky and Frenkel pairs, nearly all in halides, and a like calculation of neutral oxygen vacancies was 0.8 eV off."}}, "run_times": {"this_property": ["Our DFT code, r²SCAN single point (18 atoms, 45 k-points): 11 s on 4 vCPUs (AMD EPYC).", "Our DFT code, HSE06 single point with band energies (18 atoms, 3×3×3 k-mesh, bands at 3 k-points): 54 s on 16 vCPUs (AMD EPYC).", "Our DFT code, r²SCAN single point with band energies (18 atoms, 5×5×5 k-mesh, bands at 4 k-points): 29 s on 4 vCPUs (Intel Xeon).", "Our DFT code, r²SCAN DFPT Γ-point phonons, permittivity and Born charges with their ground state (18 atoms, 45 k-points, further k-points of its own for the field's response): 49 s on 16 vCPUs (AMD EPYC).", "pydefect, finite-size charge corrections, 8 runs: 2 to 3 s each on 4 vCPUs (AMD EPYC), summing to 19 s.", "Its runs, timed or not, include those on the perfect crystal, and any on an element, but not those behind its hull of competing phases."]}}